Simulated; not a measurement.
{"formula": "Ba3Zn2NpO9", "space_group": "P-3m1", "property": "Bader charges", "method": {"name": "r²SCAN, with Bader's analysis of the density", "program": "our DFT code", "known_error": "In our tests on over 100 crystals, our DFT code's and VASP's mean charges of an element differed by 0.01 e in the median, and by about 0.3 e at most, in perchlorates, where our DFT code's match a calculation with all the electrons."}, "notes": ["Sites are numbered by element in the order of the structure's list, and are given only where an element's atoms differ by 0.05 e or more.", "A Bader charge is not an oxidation state: in a salt it's usually smaller, and in an alloy it also counts how the atoms share the space.", "Our own script averages the atoms' charges, and gives any maximum of the density on a bond between two like atoms of a non-metal or metalloid to those atoms.", "Electrons between the atoms, as in an electride, count as an atom's unless the density has a maximum there.", "The values leave out spin–orbit coupling.", "The remaining notes are on the crystal's structure and ground state.", "Without a U, r²SCAN can turn an insulating oxide or halide with moments into a metal.", "r²SCAN can give a metal moments that are too large, or that the real one lacks, and can choose the wrong order."], "caution": "The crystal's structure or ground state is in some doubt; see the notes after the results.", "structure": {"cell": {"a": 5.807, "c": 7.307}, "sites": [["Ba", "1a", 0, 0, 0], ["Ba", "2d", "1/3", "2/3", 0.3029], ["Zn", "2d", "1/3", "2/3", 0.8483], ["Np", "1b", 0, 0, 0.5], ["O", "3e", 0.5, 0, 0], ["O", "6i", 0.1629, 0.8371, 0.6602]], "relaxed_in": "r²SCAN", "starting_structure": "a calculated one from the Alexandria database"}, "values": {"mean_charges_e": {"Ba": 1.6, "Zn": 1.4, "Np": 2.82, "O": -1.16}, "charges_of_unlike_sites_e": {"O1": -1.21, "O2": -1.13}, "mean_basin_volumes_Å3": {"Ba": 22.1, "Zn": 8.6, "Np": 12.7, "O": 13.0}}, "ground_state": {"method": "r²SCAN", "program": "our DFT code", "energy_above_hull_meV_per_atom": 74, "magnetic_order": "ferromagnetic", "kind_of_order_is_decided_in_this_method": false}, "notes_on_the_results": {"notes": ["The remaining notes are on the crystal's structure and ground state.", "The magnetic order is undecided, since the lowest states are too close to rank with confidence.", "Spin–orbit coupling takes the ground state's density of states at the Fermi level from 0.13 to 0.19 per eV per atom."]}, "run_times": {"this_property": ["Our DFT code, r²SCAN single point with Bader charges (15 atoms, 486 k-points, spin-polarised): 35 s on 16 vCPUs (Intel Xeon)."]}}